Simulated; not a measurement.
{"formula": "SrPd3P", "space_group": "P4/nmm", "property": "orbital make-up of the electronic states", "method": {"name": "r²SCAN, with Löwdin's projections of the states", "program": "our DFT code", "known_error": "In our tests on 61 crystals, our DFT code and VASP agreed within 0.05 eV on a centre and 1 point on a share nine times in ten, but another choice of orbitals often changes a share by 10 to 60% of itself, and typically moves a centre by 0.1 eV, or by 0.3 for an early metal's d and 0.7 for a metal's p."}, "notes": ["Our DFT code projects the states on free atoms' orbitals, made orthogonal by Löwdin's method, and our own script averages over energy, so counts and shares are approximate.", "A shell's centre is the mean energy of the middle 80% of its filled states, over all its element's atoms, and its marks are the means around their 10% and 90% points. Its count includes its share of the bonds, so a formally empty shell has one too.", "Energies are from the Fermi level, and states are counted down to −12 eV, or −17 for P 3p. A shell may have gaps between its marks, so its centre is a mean and needn't be a level. Weight in a distant band can pull a mark far out, and the centre too.", "Densities of states are of both spins, and are converged to about 5%, except beside narrow peaks and in dips. Those at the Fermi level are averaged over about 0.1 eV, so beside a steep edge they take in its tail.", "The rest of the states lies in shells that aren't named, such as most elements' outer s, or in no orbital, as between the atoms. Most metals' empty p shells aren't projected on, so their neighbours' counts and shares take in part of that weight.", "The empty d shell of Sr is projected on for the shares, and not for the counts.", "The d shell of Sr is wide enough to take in part of the neighbours' states, so its weight at the Fermi level can be too high."], "structure": {"origin_choice": 2, "cell": {"a": 5.92, "c": 5.298}, "sites": [["Sr", "2a", 0.75, 0.25, 0], ["Pd", "2c", 0.25, 0.25, 0.1485], ["Pd", "4e", 0, 0, 0.5], ["P", "2c", 0.25, 0.25, 0.7157]], "relaxed_in": "r²SCAN", "starting_structure": "a calculated one, made by putting other elements into a structure from the Materials Project or the Crystallography Open Database and relaxing it with the learned potential PET-OMat"}, "values": {"filled_shells": {"Pd 4d": {"electrons_per_atom": 9.4, "centre_eV": -2.95, "lower_mark_eV": -4.8, "upper_mark_eV": -1.4}, "P 3p": {"electrons_per_atom": 3.8, "centre_eV": -4.09, "lower_mark_eV": -6.1, "upper_mark_eV": -0.6}}, "states_at_the_fermi_level_per_eV_per_atom": 0.46, "mean_states_per_eV_per_atom_in_ranges_from_the_fermi_level": {"−1.5 to 0 eV": 0.59, "−0.3 to 0 eV": 0.49, "0 to 0.3 eV": 0.4, "0 to 1.5 eV": 0.26}, "shares_at_the_fermi_level_percent": {"Pd 4d": 51, "P 3p": 30, "Sr 4d": 5, "the rest": 14}, "states_at_the_fermi_level_per_eV_per_atom_of_its_element": {"Sr 4d": 0.12, "Pd 4d": 0.39, "P 3p": 0.69}}, "ground_state": {"method": "r²SCAN", "program": "our DFT code", "energy_above_hull_meV_per_atom": 12, "magnetic_order": "none"}, "notes_on_the_results": {"notes": ["Within 1.5 eV of the Fermi level the density of states, per eV and atom and averaged over about 0.1 eV, is highest (0.92) at −1.45 eV. Within 1.5 eV of the Fermi level it is lowest (0.14) at +0.80 eV.", "The remaining notes are on the crystal's structure and ground state.", "The crystal lies 12 meV per atom above another structure of this formula, one from OQMD in space group I4_1md."]}, "run_times": {"this_property": ["Our DFT code, r²SCAN single point with density of states, 2 runs (10 atoms, 252 k-points, 1,573-point k-mesh for the density of states): 14 to 20 s each on 16 vCPUs (AMD EPYC).", "Of these, the runs added for the analysis of the shells (methods run: r²SCAN) used 3.7 vCPU-minutes.", "Of these, the runs added for the analysis of the Fermi level (methods run: r²SCAN) used 5.3 vCPU-minutes.", "A calculation may also rest on runs that weren't added for it."]}}